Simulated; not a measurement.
{"formula": "Ca4BiPO", "space_group": "I4mm", "property": "surface energy and band edges", "of": {"face": "(1 1 0)", "termination": "half a plane of Ca, with Ca2BiPO at 1.62 Å beneath it as cut"}, "method": {"name": "r²SCAN on a slab, with HSE06 for the band edges that are marked so", "program": "dft", "known_error": "In our tests on ten faces, ionisation energies were on average 0.4 eV off in HSE06 and 0.8 in r²SCAN, and up to 1.1 and 1.7 too low (MgO), and seven faces' affinities 0.3 and 0.4 eV off on average, and up to 0.9 and 1.2; the surface energy is untested."}, "notes": ["The cut leaves half of one plane on each side, and a face that ends in a whole plane can have very different values.", "The cut breaks 7.6 Ca–Bi (3.32 to 3.34 Å), 7.6 Ca–P (3.05 to 3.28 Å) and 3.8 Ca–O (2.30 Å) bonds per nm², for the two new faces together.", "The slab is bare and stoichiometric. A learned potential (PET-OMat) chose its cut and starting positions, from which r²SCAN relaxed it, with its middle held. A reconstruction may have been missed.", "The remaining notes are on the crystal's structure and ground state.", "Without spin–orbit coupling, the gap in r²SCAN of a compound of Pb, Bi or Po can be far wider than the real one, as it is in PbTe and Bi₂Te₃.", "With spin–orbit coupling a gap in r²SCAN is usually too narrow, so it needn't be nearer the real one than the gap without."], "values": {"surface_energy_J_per_m2": 0.72, "ionisation_energy_eV": 2.62, "electron_affinity_eV": 1.18, "ionisation_energy_hse06_eV": 2.75, "electron_affinity_hse06_eV": 1.0, "gap_at_face_eV": 1.44, "tensile_surface_stress_averaged_over_directions_N_per_m": 0.5, "outer_atoms_move_out_from_slab_middle_A": {"Ca": -0.3}}, "structure": {"cell": {"a": 4.585, "c": 16.238}, "sites": [["Ca", "2a", 0, 0, 0], ["Ca", "2a", 0, 0, 0.3528], ["Ca", "4b", 0, 0.5, 0.1549], ["Bi", "2a", 0, 0, 0.8031], ["P", "2a", 0, 0, 0.5308], ["O", "2a", 0, 0, 0.1409]], "relaxed_in": "r²SCAN", "starting_structure": "a calculated one from the Open Quantum Materials Database", "slab": {"atoms": 42, "thickness_A": 19.5, "surface_cell": {"a": 6.48, "b": 8.74, "gamma": 111.8}}}, "ground_state": {"method": "r²SCAN", "program": "dft", "energy_above_hull_meV_per_atom": 7, "magnetic_order": "none"}, "notes_on_the_results": {"notes": ["The values leave out spin–orbit coupling, which takes the crystal's gap from 1.44 to 1.01 eV, and can move both band edges."]}, "run_times": {"this_property": ["The learned potential PET-OMat, first guess at the structure, which DFT may not use (7 atoms): 7 s on 4 vCPUs (AMD EPYC).", "The learned potential PET-OMat, screening and relaxations of candidate slabs, 6 runs (at most 128 atoms): from 41 s (1 face) to 3.0 min (13 faces) on 16 vCPUs, summing to 7.0 min.", "r²SCAN single point, 15 runs: from 11 s (7 atoms, 75 k-points) to 4.2 min (7 atoms, 1,386 k-points) on 4 vCPUs (Intel Xeon), summing to 19 min.", "r²SCAN single point, 26 runs: from 17 s (42 atoms, 12 k-points, cell with vacuum) to 8.9 min (84 atoms, 30 k-points, cell with vacuum) on 16 vCPUs, summing to 56 min.", "r²SCAN relaxation in a fixed cell, 7 runs (cell with vacuum): from 27 s (28 atoms, 6 k-points, 5 steps) to 3.3 min (56 atoms, 24 k-points, 6 steps) on 16 vCPUs, summing to 8.1 min.", "r²SCAN single point with band energies, 2 runs (12 k-points, cell with vacuum): 39 s (42 atoms, bands at 20 k-points) and 6.7 min (84 atoms, bands at 14 k-points) on 16 vCPUs.", "r²SCAN single point with band energies, 2 runs (7 atoms, bands at 1 k-point): 8 s (75 k-points) and 18 s (147 k-points) on 4 vCPUs (Intel Xeon).", "HSE06 single point with band energies (7 atoms, 147 k-points, bands at 2 k-points): 16 s on 16 vCPUs (Intel Xeon).", "HSE06 single point, 3 runs (cell with vacuum): from 18 s (28 atoms, 4 k-points) to 3.8 min (56 atoms, 4 k-points) on 16 vCPUs, summing to 7.5 min.", "Together these used 24 vCPU-hours.", "These runs were for 10 cuts of its faces together."]}}